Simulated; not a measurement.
{"formula": "Cr3Ir", "space_group": "Pm-3n", "property": "relaxed structure and ground state", "method": {"name": "HSEsol", "program": "dft", "in_general": "The crystal is relaxed with density functional theory in a plane-wave PAW code, using HSEsol, a hybrid of PBEsol with a quarter of exact exchange at short range, with spin. DFT starts from a learned potential's guess (PET-MAD or PET-OMat) where that lies near the starting structure, and from the starting structure too where the guess goes far. A few collinear magnetic orders are tried wherever a moment survives, and the relaxation keeps the starting symmetry unless such an order lowers it. All this is at 0 K, for perfectly ordered crystals, without zero-point energy, spin–orbit coupling, a Hubbard U or long-range dispersion forces. Here r²SCAN relaxes each crystal first and searches its magnetic orders. HSEsol then relaxes it again on a coarser k-mesh, and its energy is corrected to the usual mesh by the change that r²SCAN shows between the two. In HSE06, where we tested it, that leaves an error of about 2 meV per atom in an insulator, and up to 20 in a metal. Where both functionals give a crystal no moments and a gap of over 0.15 eV, and r²SCAN shows that the coarser mesh displaces its structure, that is corrected in the same way.", "caveats": ["In a magnetic alloy or element, HSEsol has several states of the d orbitals, and one of lower symmetry may lie below this one. In our tests in HSE06 one did in four of eight such metals, by 0.04 to 0.21 eV per atom.", "HSEsol keeps HSE06's screening length, which HSE06's authors chose partly by its agreement with 13 solids' measured band gaps."]}, "notes": ["HSEsol began from r²SCAN's result, and ran on a coarser k-mesh. Its energy is corrected to the usual mesh by the change that r²SCAN shows between the two, which in a metal leaves it uncertain by 5 to 20 meV per atom."], "structure": {"cell": {"a": 4.788}, "sites": [["Cr", "6c", 0.25, 0, 0.5], ["Ir", "2a", 0, 0, 0]], "relaxed_in": "HSEsol", "starting_structure": "a measured one from the Crystallography Open Database", "before_relaxation": {"space_group": "Pm-3n", "cell": {"a": 4.685}, "sites": [["Cr", "6c", 0.25, 0, 0.5], ["Ir", "2a", 0, 0, 0]]}}, "values": {"volume_Å3_per_atom": 13.72, "density_g_per_cm3": 10.54, "formation_energy_eV_per_atom": 0.104, "band_gap_eV": 0.0, "magnetic_order": "antiferromagnetic", "net_spin_moment_μB_per_formula_unit": 0.0, "largest_atomic_spin_moment_μB": 2.9}, "measured": ["Measured at an unlisted temperature: a = 4.685 Å (Flükiger et al., Journal of Physics and Chemistry of Solids 32, 459, 1971; COD 1524369). The relaxed volume is 6.7% larger."], "notes_on_the_results": {"notes": ["Relaxed Cr₃Ir: space group Pm-3n, 8 atoms in the primitive cell, 13.72 Å³ per atom, 10.54 g/cm³", "Neighbours: Cr has 10 Cr (2 at 2.39 and 8 at 2.93 Å) and 4 Ir at 2.68 Å. Ir has 12 Cr at 2.68 Å [icosahedron].", "Formation energy: 0.104 eV per atom, from antiferromagnetic bcc Cr (space group Im-3m) and fcc Ir (space group Fm-3m).", "Magnetism: antiferromagnetic, with no net moment. Spins are opposed in all of the Cr–Cr pairs at 2.39 Å and in half at 2.93 Å. The spins form alternating (111) layers, 1.4 Å apart. The moments within atomic spheres, whose radii are about 0.4 of each atom's shortest bond and so grow with it, are Cr ±2.90 μB. This order is the lowest that a search in r²SCAN found from 31 collinear starts. In r²SCAN itself, the best order with opposed spins lies 231 meV per Cr below parallel spins.", "A second start, with a U on the open shells, didn't converge in at least one of the states that were compared. So a lower state may have been missed, which can lie 0.2 eV per atom below this one. In a magnetic alloy or element, HSEsol has several states of the d orbitals, and one of lower symmetry may lie below this one. In our tests in HSE06 one did in four of eight such metals, by 0.04 to 0.21 eV per atom.", "This order strains the crystal by up to 0.8% and shifts atoms by up to 0.03 Å, which is averaged out in the structure above.", "r²SCAN had relaxed the crystal to 13.11 Å³ per atom.", "Band gap (HSEsol): none, so it is a metal."]}, "run_times": {"this_calculation": ["r²SCAN single point, 39 runs (8 atoms): from 5 s to 67 s (both of those: 500 k-points, spin-polarised, light settings) on 4 vCPUs, summing to 13 min.", "r²SCAN single point, 7 runs (spin-polarised): from 8 s (16 atoms, 6×6×6 k-mesh, light settings) to 30 s (16 atoms, 250 k-points, light settings) on 16 vCPUs, summing to 99 s.", "r²SCAN relaxation, 7 runs (spin-polarised): from 5 s (8 atoms, 500 k-points, 5 steps) to 55 s (16 atoms, 6×6×6 k-mesh, 9 steps) on 16 vCPUs (AMD EPYC), summing to 2.7 min.", "HSEsol single point, 5 runs (8 atoms, 128 k-points, spin-polarised): 2.2 to 3.0 min each on 16 vCPUs, summing to 14 min.", "HSEsol single point, with its SCF unconverged, 2 runs (8 atoms, 128 k-points, spin-polarised): 21 to 45 s each on 16 vCPUs (AMD EPYC).", "HSEsol relaxation, 2 runs (8 atoms, 128 k-points, spin-polarised): 3.9 min (4 steps) and 4.6 min (5 steps) on 16 vCPUs (AMD EPYC).", "Together these used 8.3 vCPU-hours."]}}